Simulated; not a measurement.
{"formula": "MnSnVF6", "space_group": "P-31c", "property": "refractive index and optical absorption", "method": {"name": "r²SCAN+U by independent particles, moved to HSE06's gap, without excitons, local fields, phonons or spin–orbit coupling", "program": "dft", "known_error": "We have no test on magnets, and in our tests on 54 other crystals with direct gaps over 1.2 eV, it missed the refractive index measured below the gap by 3% on average."}, "notes": ["In a magnet one shift for all transitions is crude, and those within an ion's own shell, which colour many such crystals, are missing.", "The onsets share the error of HSE06's gap. In our tests on 44 magnetic insulators of 3d metals, HSE06 missed the measured gap, mostly an edge of absorption, by 0.7 eV on average, and was usually too wide.", "The remaining notes are on the crystal's structure and ground state.", "In our tests on five chlorides and bromides, the gap in r²SCAN with a U was up to 1.5 eV too narrow. We have tested no fluoride, whose gap may be several eV too narrow.", "r²SCAN+U can choose the wrong magnetic order, or give one to a crystal that really has none."], "caution": "The crystal's structure or ground state is in some doubt; see the notes after the results.", "values": {"refractive_index_at_long_wavelengths": 1.67, "electronic_permittivity": 2.79, "refractive_index_at_589_nm": 1.71, "refractive_index_at_589_nm_by_polarisation": {"across c": 1.71, "along c": 1.7}, "birefringence_at_long_wavelengths": 0.01, "birefringence_at_589_nm": 0.012, "abbe_number": 23, "onset_of_direct_absorption_at_1_per_μm_eV": 3.27, "onset_above_band_gap_eV": 0.35, "onset_of_direct_absorption_at_10_per_μm_eV": 4.66, "direct_absorption_at_589_nm_per_μm": 0, "efficiency_of_an_ideal_solar_cell_0.5_μm_thick_by_direct_absorption_percent": 2.2}, "structure": {"cell": {"a": 5.51, "c": 10.173}, "sites": [["Mn", "2c", "1/3", "2/3", 0.25], ["Sn", "2b", 0, 0, 0], ["V", "2d", "2/3", "1/3", 0.25], ["F", "12i", 0.0049, 0.3569, 0.6395]], "relaxed_in": "r²SCAN+U (U = 1.7 eV on Mn and 1 eV on V)", "starting_structure": "a calculated one from the Alexandria database"}, "ground_state": {"method": "r²SCAN+U", "program": "dft", "energy_above_hull_meV_per_atom": 83, "magnetic_order": "ferrimagnetic", "kind_of_order_is_decided_in_this_method": false}, "notes_on_the_results": {"notes": ["Every transition is moved up by 0.90 eV, which makes the least direct gap 3.07 eV, as in HSE06. The band gap in HSE06 is 2.92 eV, and without a phonon or the flip of a spin nothing is absorbed between the two.", "The transition across r²SCAN+U's least direct gap, at Γ, is weak: its Kane energy 2|p|²/m is 0.06 eV, as a mean over polarisations (0.09 across c and 0.00 along c). That is summed over the 4 transitions within about 0.03 eV of the lowest. The first transition at that point whose mean Kane energy is 1 eV or more lies 2.30 eV higher.", "Some polarisation reaches 1 per μm at 3.22 eV, and at 3.41 eV all of them do, a spread of 0.19 eV. By axis, it is first reached at 3.22 eV across c and 3.41 eV along c.", "Up to 10 eV, the mean ε₂, smoothed, has peaks of 0.48 at 4.7 eV, 3.5 at 7.0 eV and 0.71 at 8.1 eV.", "Sunlight (AM1.5G) offers 2.3 mA/cm² above the band gap of 2.92 eV, of which a film 500 nm thick on a mirror, with no reflection at its front, absorbs 0.9 by direct transitions. With only the radiative loss of a perfect absorber with that gap, a film's efficiency would be 2.2%.", "The remaining notes are on the crystal's structure and ground state.", "The magnetic order is undecided, since the lowest states are too close to rank with confidence.", "The gap depends on the order: in r²SCAN+U and on the same k-points, another state, with opposed spins and no net moment, has a gap that is 0.11 eV wider."]}, "run_times": {"this_property": ["HSE06 single point with band energies (18 atoms, 32 k-points, bands at 1 k-point, spin-polarised): 60 s on 16 vCPUs (AMD EPYC).", "r²SCAN+U single point with independent-particle optics, 2 runs (18 atoms, 196 k-points, spin-polarised): 36 s (1 k-point for the optics, 47 empty bands) and 9.8 min (77 empty bands) on 16 vCPUs (AMD EPYC).", "Together these used 3.0 vCPU-hours."]}}